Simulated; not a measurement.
{"formula": "Ca4Pt3Bi8", "space_group": "P-4m2", "property": "relaxed structure and formation energy", "method": {"name": "r²SCAN+rVV10", "program": "dft"}, "notes": ["A learned potential took the relaxation's first steps, and DFT finished it. No distortion of lower symmetry was looked for, except any that an order of spins or orbitals brings, so the crystal may be unstable against one.", "The values with spin–orbit coupling rest on a further run, with no atom moved. All the others leave it out. In our tests on four compounds of Pb, formation energies lay 0.12 eV per atom below measured enthalpies on average without the coupling, and 0.03 below with it.", "The hull is built from a list of measured and predicted phases of these elements, in the same method. Most of those were relaxed by a learned potential and then loosely by DFT, which in a few left the potential's cell as it was.", "In our tests the cohesive energies of 22 transition metals missed by 0.4 eV per atom on average, and a compound carries its elements' errors in proportion.", "Without spin–orbit coupling, which lowers free atoms of Tl, Pb, Bi and Po, the cohesive energy is too high.", "The states at the Fermi level are averaged over about 0.1 eV.", "A label such as Ca1 counts that element's sites, in the structure's order.", "The formation energy is relative to fcc Ca, fcc Pt and rhombohedral Bi.", "Our list of phases has no other structure of this formula, so none was compared."], "structure": {"cell": {"a": 4.646, "c": 18.844}, "sites": [["Ca", "2g", 0, 0.5, 0.1153], ["Ca", "2g", 0, 0.5, 0.6118], ["Pt", "1a", 0, 0, 0], ["Pt", "1b", 0.5, 0.5, 0], ["Pt", "1c", 0.5, 0.5, 0.5], ["Bi", "2e", 0, 0, 0.2532], ["Bi", "2f", 0.5, 0.5, 0.2503], ["Bi", "2g", 0, 0.5, 0.4248], ["Bi", "2g", 0, 0.5, 0.9172]], "relaxed_in": "r²SCAN+rVV10", "before_relaxation": {"source": "a calculated one from the Alexandria database", "space_group": "P-4m2", "cell": {"a": 4.712, "c": 18.967}, "sites": [["Ca", "2g", 0, 0.5, 0.1125], ["Ca", "2g", 0, 0.5, 0.6086], ["Pt", "1a", 0, 0, 0], ["Pt", "1b", 0.5, 0.5, 0], ["Pt", "1c", 0.5, 0.5, 0.5], ["Bi", "2e", 0, 0, 0.2565], ["Bi", "2f", 0.5, 0.5, 0.2489], ["Bi", "2g", 0, 0.5, 0.4226], ["Bi", "2g", 0, 0.5, 0.9163]]}}, "values": {"formation_energy_eV_per_atom": -0.586, "energy_above_hull_meV_per_atom": 71, "cohesive_energy_eV_per_atom": 3.76, "band_gap_eV": 0.0, "states_at_fermi_level_per_eV_per_atom": 0.51, "unenhanced_sommerfeld_coefficient_mJ_per_K2_per_mol_of_atoms": 1.19, "density_g_per_cm3": 9.87, "volume_Å3_per_atom": 27.12, "magnetic_order": "none", "formation_energy_with_spin_orbit_eV_per_atom": -0.556, "band_gap_with_spin_orbit_eV": 0.0, "states_at_fermi_level_with_spin_orbit_per_eV_per_atom": 0.51, "dimensions_of_bonding": 3, "is_polar": false, "nearest_neighbours_Å": {"Pt–Bi": 2.72, "Ca–Pt": 3.14, "Bi–Bi": 3.29}, "neighbours": {"Ca1": "4 Pt at 3.18 Å and 8 Bi (4 at 3.34, 2 at 3.45 and 2 at 3.49 Å) [1 more Bi at 3.73 Å]", "Ca2": "2 Pt at 3.14 Å and 9 Bi at 3.36 to 3.52 Å", "Pt1 and Pt2": "4 Bi at 2.80 Å, 4 Ca at 3.18 Å and 4 Pt at 3.29 Å", "Pt3": "4 Bi at 2.72 Å and 4 Ca at 3.14 Å", "Bi1 and Bi2": "4 Bi at 3.29 Å and 4 Ca at 3.45 to 3.49 Å", "Bi3": "2 Pt at 2.72 Å (117° apart) and 5 Ca (4 at 3.36 and 1 at 3.52 Å)", "Bi4": "4 Pt at 2.80 Å and 4 Ca at 3.34 Å [1 more Ca at 3.73 Å]"}, "lowest_mixture_of_other_formulas": [{"formula": "PtBi2", "space_group": "Pbca", "share_of_atoms": 0.429, "formation_energy_eV_per_atom": -0.274, "structure_is_from": "the Materials Project"}, {"formula": "Ca11Bi10", "space_group": "I4/mmm", "share_of_atoms": 0.4, "formation_energy_eV_per_atom": -0.98, "structure_is_from": "the Materials Project"}, {"formula": "CaPtBi", "space_group": "Pnma", "share_of_atoms": 0.171, "formation_energy_eV_per_atom": -0.861, "structure_is_by_analogy": true}], "energy_above_that_mixture_meV_per_atom": 71}, "notes_on_the_results": {"notes": ["No lower state came from starting with parallel or opposed spins."], "on_the_method": {"known_error": "On compounds with a large volume per atom in our tests, it missed measured formation enthalpies by 0.06 eV per atom and volumes by 1.7% on average. Its competing phases and elements may have used any of our builds. Put on one zero, their energies agreed within 0.13 meV per atom in nine of ten, but about one magnetic run in fifty ended in another state."}}, "run_times": {"relaxation_and_ground_state": ["The learned potential PET-MAD, first guess at the structure, which DFT may not use (15 atoms): 12 s on 4 vCPUs (AMD EPYC).", "r²SCAN+rVV10 single point, 4 runs (15 atoms): from 25 s (98 k-points, light settings) to 40 s (32 k-points, spin-polarised) on 4 vCPUs (Intel Xeon), summing to 2.2 min.", "r²SCAN+rVV10 single point, 8 runs: from 14 s (15 atoms, 98 k-points, spin-polarised, light settings) to 66 s (30 atoms, 64 k-points, spin-polarised, light settings) on 16 vCPUs, summing to 3.2 min.", "r²SCAN+rVV10 relaxation, 2 runs (15 atoms, 5 steps): 16 s (98 k-points) and 30 s (256 k-points) on 16 vCPUs (AMD EPYC).", "r²SCAN+rVV10 single point with band energies (15 atoms, 144 k-points, bands at 70 k-points): 48 s on 16 vCPUs (Intel Xeon).", "r²SCAN+rVV10 single point with density of states (15 atoms, 50 k-points, 400-point k-mesh for the density of states): 26 s on 16 vCPUs (Intel Xeon).", "r²SCAN+rVV10+SOC single point with density of states (15 atoms, 50 k-points, 400-point k-mesh for the density of states): 71 s on 16 vCPUs (AMD EPYC).", "Together these used 1.9 vCPU-hours."]}}